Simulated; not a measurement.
{"formula": "ScRu2Al10", "space_group": "Cmcm", "property": "relaxed structure and formation energy", "method": {"name": "r²SCAN", "program": "dft", "known_error": "On alloys and other crystals with few anions or none in our tests, it missed measured formation enthalpies by 0.05 eV per atom and volumes by 1.5% on average. Its competing phases and elements may have used any of our builds. Put on one zero, their energies agreed within 0.13 meV per atom in nine of ten, but about one magnetic run in fifty ended in another state."}, "notes": ["A learned potential took the relaxation's first steps, and DFT finished it. No distortion of lower symmetry was looked for, except any that an order of spins or orbitals brings, so the crystal may be unstable against one.", "The hull is built from a list of measured and predicted phases of these elements, in the same method. Most of those were relaxed by a learned potential and then loosely by DFT, which in a few left the potential's cell as it was.", "In our tests the cohesive energies of 22 transition metals missed by 0.4 eV per atom on average, and a compound carries its elements' errors in proportion.", "The states at the Fermi level are averaged over about 0.1 eV.", "A label such as Al1 counts that element's sites, in the structure's order.", "The formation energy is relative to hcp Sc (ferromagnetic in r²SCAN, unlike the real metal; the moments lower that metal by about 40 meV per Sc atom), hcp Ru and fcc Al.", "Our list of phases has no other structure of this formula, so none was compared."], "values": {"formation_energy_eV_per_atom": -0.518, "energy_above_hull_meV_per_atom": 3, "cohesive_energy_eV_per_atom": 4.56, "band_gap_eV": 0.0, "states_at_fermi_level_per_eV_per_atom": 0.29, "unenhanced_sommerfeld_coefficient_mJ_per_K2_per_mol_of_atoms": 0.69, "density_g_per_cm3": 4.19, "volume_Å3_per_atom": 15.75, "magnetic_order": "none", "dimensions_of_bonding": 3, "is_polar": false, "nearest_neighbours_Å": {"Ru–Al": 2.54, "Al–Al": 2.62, "Sc–Al": 3.06}, "neighbours": {"Sc": "14 Al at 3.06 to 3.31 Å and 4 Ru at 3.39 Å", "Ru": "10 Al (4 at 2.54, 4 at 2.61 and 2 at 2.70 Å) and 2 Sc at 3.39 Å [icosahedron]", "Al1": "2 Ru at 2.54 Å, 8 Al at 2.68 to 2.83 Å and 2 Sc at 3.31 Å [distorted icosahedron]", "Al2": "2 Ru at 2.61 Å, 8 Al at 2.62 to 2.93 Å and 2 Sc at 3.15 and 3.18 Å", "Al3 and Al5": "2 Ru at 2.54 to 2.61 Å, 8 Al at 2.62 to 3.00 Å and 1 Sc at 3.06 Å", "Al4": "9 Al at 2.62 to 3.00 Å, 2 Ru at 2.70 Å and 1 Sc at 3.13 Å"}, "lowest_mixture_of_other_formulas": [{"formula": "Ru4Al13", "space_group": "C2/m", "share_of_atoms": 0.594, "formation_energy_eV_per_atom": -0.57}, {"formula": "ScAl3", "space_group": "Pm-3m", "share_of_atoms": 0.308, "formation_energy_eV_per_atom": -0.481, "structure_is_from": "the Materials Project"}, {"formula": "RuAl6", "space_group": "Cmcm", "share_of_atoms": 0.098, "formation_energy_eV_per_atom": -0.346, "structure_is_from": "the Materials Project"}], "energy_above_that_mixture_meV_per_atom": 3}, "structure": {"cell": {"a": 8.99, "b": 10.126, "c": 8.996}, "sites": [["Sc", "4c", 0, 0.1327, 0.25], ["Ru", "8d", 0.25, 0.25, 0], ["Al", "8e", 0.2259, 0, 0], ["Al", "8f", 0, 0.1516, 0.599], ["Al", "8f", 0, 0.3748, 0.0474], ["Al", "8g", 0.1514, 0.6306, 0.25], ["Al", "8g", 0.2204, 0.3633, 0.25]], "relaxed_in": "r²SCAN", "before_relaxation": {"source": "a calculated one from the Alexandria database", "space_group": "Cmcm", "cell": {"a": 9.064, "b": 10.161, "c": 9.07}, "sites": [["Sc", "4c", 0, 0.1333, 0.25], ["Ru", "8d", 0.25, 0.25, 0], ["Al", "8e", 0.225, 0, 0], ["Al", "8f", 0, 0.15, 0.5994], ["Al", "8f", 0, 0.3747, 0.0448], ["Al", "8g", 0.1521, 0.6307, 0.25], ["Al", "8g", 0.2172, 0.3636, 0.25]]}}, "notes_on_the_results": {"notes": ["No lower state came from starting with parallel or opposed spins."]}, "run_times": {"relaxation_and_ground_state": ["The learned potential PET-MAD, first guess at the structure, which DFT may not use (26 atoms): 16 s on 4 vCPUs (AMD EPYC).", "r²SCAN single point (26 atoms, 32 k-points, spin-polarised): 27 s on 4 vCPUs (AMD EPYC).", "r²SCAN single point, 10 runs: from 7 s (26 atoms, 96 k-points, light settings) to 40 s (52 atoms, 48 k-points, spin-polarised, light settings) on 16 vCPUs (AMD EPYC), summing to 3.3 min.", "r²SCAN relaxation (26 atoms, 108 k-points, 5 steps): 14 s on 16 vCPUs (AMD EPYC).", "r²SCAN single point with band energies (26 atoms, 108 k-points, bands at 103 k-points): 18 s on 16 vCPUs (AMD EPYC).", "Together these used 64 vCPU-minutes."]}}